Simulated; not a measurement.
{"formula": "Tb2Ni2Zn", "space_group": "Immm", "property": "surface energy and work function", "of": {"face": "(1 0 1)", "terminations": ["Zn, with Tb at 0.76 Å beneath it as cut", "Tb, with 2 Ni at 1.11 Å beneath it as cut"]}, "method": {"name": "r²SCAN on a slab", "program": "our DFT code", "known_error": "In our r²SCAN tests, work functions were 0.2 eV too low on average and up to 0.7 (37 faces of 16 crystals), and five elements' mean surface energies within 21% of measurement; compounds' are untested."}, "notes": ["The slab has no spin, so any moment that Ni would take up at the face is left out.", "The surface stress is rough: in our test on one face of a metal, it went from 0.8 to 1.9 N/m with the mesh and the thickness.", "The slab's two sides differ, so its energy and stress are their means, and any pair of numbers is in the order of the terminations.", "The slab is bare and stoichiometric. A learned potential (PET-OMat) chose its cut and starting positions, from which r²SCAN relaxed it, with its middle held. A reconstruction may have been missed, and no other thickness was tried.", "The remaining notes are on the crystal's structure and ground state.", "Tb is calculated as trivalent, with its 4f electrons held in the core, so their moment and levels are left out. Its PAW file is pslibrary's, regenerated with an added f projector that was set by agreement with VASP."], "caution": "The crystal's structure or ground state is in some doubt; see the notes after the results.", "structure": {"cell": {"a": 4.225, "b": 5.325, "c": 8.07}, "sites": [["Tb", "4i", 0, 0, 0.298], ["Ni", "4g", 0, 0.2677, 0], ["Zn", "2b", 0, 0.5, 0.5]], "relaxed_in": "r²SCAN", "starting_structure": "a calculated one from the Materials Project", "slab": {"atoms": 20, "thickness_A": 15.0, "surface_cell": {"a": 5.28, "b": 5.28, "gamma": 119.4}}}, "values": {"mean_surface_energy_J_per_m2": 1.45, "work_function_eV": [3.31, 2.53], "mean_tensile_surface_stress_averaged_over_directions_N_per_m": 1.3, "outer_atoms_move_out_from_slab_middle_A": [{"Zn": -0.28}, {"Tb": -0.12}]}, "ground_state": {"method": "r²SCAN", "program": "our DFT code", "energy_above_hull_meV_per_atom": 0, "magnetic_order_without_4f_moments": "none"}, "notes_on_the_results": {"notes": ["The cut breaks 16.5 Tb–Ni (2.94 Å), 16.5 Tb–Zn (3.12 to 3.20 Å), 12.4 Tb–Tb (3.26 to 3.49 Å) and 8.2 Ni–Zn (2.55 Å) bonds per nm², for the two new faces together.", "Another cut of this face gives 1.44 J/m².", "The remaining notes are on the crystal's structure and ground state.", "Learned potentials relaxed some other structures of this formula and put them higher, and DFT didn't calculate them, so one may still be lower."]}, "run_times": {"this_property": ["The learned potential PET-OMat, first guess at the structure, which DFT may not use (5 atoms): 8 s on 4 vCPUs (Intel Xeon).", "The learned potential PET-OMat, screening and relaxations of candidate slabs, 4 runs (at most 112 atoms): from 29 s (1 face) to 1.7 min (12 faces) on 16 vCPUs, summing to 3.1 min.", "Our DFT code, r²SCAN relaxation in a fixed cell, 2 runs (20 atoms, cell with vacuum, 4 steps): 55 s (81 k-points) and 1.8 min (63 k-points) on 4 vCPUs.", "Our DFT code, r²SCAN relaxation in a fixed cell, 3 runs (cell with vacuum): from 53 s (40 atoms, 35 k-points, 4 steps) to 97 s (40 atoms, 28 k-points, 5 steps) on 16 vCPUs, summing to 3.4 min.", "Our DFT code, r²SCAN single point, 5 runs: from 58 s (5 atoms, 2,431 k-points) to 3.5 min (20 atoms, 169 k-points, cell with vacuum) on 4 vCPUs (Intel Xeon), summing to 11 min.", "Our DFT code, r²SCAN single point, 5 runs: from 57 s (20 atoms, 121 k-points, cell with vacuum) to 2.5 min (40 atoms, 66 k-points, cell with vacuum) on 16 vCPUs (Intel Xeon), summing to 7.3 min.", "Together these used 4.6 vCPU-hours.", "These runs were for 5 cuts of its faces together."]}}